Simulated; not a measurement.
{"formula": "Li3Ta7O19", "space_group": "P6_3/m", "property": "refractive index and optical absorption", "method": {"name": "r²SCAN by independent particles, moved to HSE06's gap, without excitons, local fields, phonons or spin–orbit coupling", "program": "dft", "known_error": "In our tests on 54 crystals with direct gaps over 1.2 eV, it missed the refractive index measured below the gap by 3% on average, while Abbe numbers were about a quarter too high, and absorption near the edge was often only half the measured."}, "notes": ["The onsets share the error of HSE06's gap. In our tests on 35 oxides of early transition metals to which it gave over 4 eV, HSE06's gap was always wider than the measured one, mostly an edge of absorption, by 1.0 eV on average.", "The remaining notes are on the crystal's structure and ground state.", "In a wide-gap oxide of Ti, V, Nb, Ta, Mo or W, the gap in r²SCAN is typically 0 to 15% below the measured edge of absorption, by our tests."], "values": {"refractive_index_at_long_wavelengths": 2.13, "electronic_permittivity": 4.55, "refractive_index_at_589_nm": 2.19, "refractive_index_at_589_nm_by_polarisation": {"across c": 2.17, "along c": 2.23}, "birefringence_at_long_wavelengths": 0.047, "birefringence_at_589_nm": 0.057, "abbe_number": 28, "onset_of_direct_absorption_at_1_per_μm_eV": 4.8, "onset_above_band_gap_eV": 0.37, "onset_of_direct_absorption_at_10_per_μm_eV": 5.16, "direct_absorption_at_589_nm_per_μm": 0, "efficiency_of_an_ideal_solar_cell_0.5_μm_thick_by_direct_absorption_percent": 0.0}, "structure": {"cell": {"a": 6.243, "c": 19.921}, "sites": [["Li", "6g", 0.5, 0, 0], ["Ta", "2b", 0, 0, 0], ["Ta", "12i", 0.0289, 0.3341, 0.155], ["O", "4e", 0, 0, 0.1639], ["O", "4f", "1/3", "2/3", 0.1407], ["O", "6h", 0.0708, 0.3627, 0.25], ["O", "12i", 0.0558, 0.2903, 0.0547], ["O", "12i", 0.088, 0.4217, 0.6496]], "relaxed_in": "r²SCAN", "starting_structure": "a calculated one from the Materials Project"}, "ground_state": {"method": "r²SCAN", "program": "dft", "energy_above_hull_meV_per_atom": 66, "magnetic_order": "none"}, "notes_on_the_results": {"notes": ["Every transition is moved up by 1.03 eV, which makes the least direct gap 4.57 eV, as in HSE06. The band gap in HSE06 is 4.43 eV, and without phonons nothing is absorbed between the two.", "The transition across r²SCAN's least direct gap, at M, is forbidden or nearly so: its Kane energy 2|p|²/m is under 0.01 eV. The first transition at that point whose mean Kane energy is 1 eV or more lies 0.58 eV higher.", "Some polarisation reaches 1 per μm at 4.73 eV, and at 4.88 eV all of them do, a spread of 0.15 eV. By axis, it is first reached at 4.88 eV across c and 4.73 eV along c.", "Up to 12 eV, the mean ε₂, smoothed by 0.1 eV, has peaks of 8.1 at 6.3 eV and 4.3 at 9.3 eV.", "Spin–orbit coupling, which is left out, narrows the band gap by 0.10 eV, but hardly changes the least direct one."]}, "run_times": {"this_property": ["HSE06 single point with band energies (58 atoms, 9 k-points, bands at 5 k-points): 51 s on 16 vCPUs (AMD EPYC).", "r²SCAN single point with independent-particle optics (58 atoms, 50 k-points, 437 bands, k·p interpolation between the k-points): 72 s on 16 vCPUs (AMD EPYC).", "r²SCAN single point with independent-particle optics (58 atoms, 50 k-points, 1 k-point for the optics, 162 empty bands): 34 s on 16 vCPUs (AMD EPYC).", "Together these used 42 vCPU-minutes."]}}